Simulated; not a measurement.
{"formula": "Ba4Zr3S10", "space_group": "I4/mmm", "property": "phonon spectrum", "method": {"name": "harmonic phonons by finite displacements in r²SCAN+rVV10", "program": "Our DFT code for the forces and phonopy 4.13 for the interpolation, with our own scripts for the force constants and sums", "known_error": "In our tests of r²SCAN, 11 of 136 crystals with a measured structure had an imaginary mode, and in 7 crystals whose lowest mode was at 20i to 73i cm⁻¹, VASP's lay within 9 cm⁻¹ of it."}, "notes": ["The force constants are from frozen waves at 4 distinct wavevectors, on a superlattice that is at least 10 Å across. One 10.5 Å across wasn't run, since it might have passed our limits on one calculation's memory, time or number of runs.", "The LO–TO splitting is from Born charges and ε∞ found by perturbation theory in our DFT code with r²SCAN.", "The optical frequencies at Γ are without the shift of the longitudinal modes.", "The zone's boundary is listed only where a wave doubles the cell.", "The dispersion's lines are in the reciprocal axes of the conventional cell, and run from Γ up to the wave that doubles the primitive cell. A point with * is interpolated, which is least sure for the lowest branches, and can make a real mode imaginary. At ζ = 0 the longitudinal modes have their shift for that direction.", "A negative frequency is an imaginary one.", "Wavevectors q are in the reciprocal axes of the conventional cell."], "caution": "Some of these results are doubtful; see the notes after them.", "structure": {"cell": {"a": 5.001, "c": 35.61}, "sites": [["Ba", "4e", 0, 0, 0.3001], ["Ba", "4e", 0, 0, 0.4322], ["Zr", "2a", 0, 0, 0], ["Zr", "4e", 0, 0, 0.143], ["S", "4c", 0, 0.5, 0], ["S", "4e", 0, 0, 0.0705], ["S", "4e", 0, 0, 0.2132], ["S", "8g", 0, 0.5, 0.1392]], "relaxed_in": "r²SCAN+rVV10", "starting_structure": "a calculated one from the Materials Project"}, "values": {"has_imaginary_modes": true, "most_imaginary_frequency_cm-1": -86, "most_imaginary_at": "q = (1/2, 1/2, 0)", "highest_frequency_cm-1": 463, "optical_frequencies_at_gamma_cm-1": [31, 31, 32, 32, 41, 41, 57, 57, 65, 67, 67, 73, 73, 73, 79, 79, 88, 88, 99, 101, 102, 102, 109, 110, 110, 111, 113, 113, 115, 115, 133, 136, 136, 137, 138, 150, 211, 221, 300, 344, 344, 344, 344, 348, 348, 351, 394, 407], "highest_longitudinal_frequency_at_gamma_cm-1": 432, "frequencies_at_zone_boundary_cm-1": {"q = (1/2, 1/2, 0)": [-86, -76, -72, -33, -26, -26, 15, 45, 47, 47, 48, 53, 56, 58, 58, 71, 73, 83, 85, 88, 104, 110, 115, 128, 142, 165, 167, 186, 187, 194, 196, 197, 203, 214, 216, 238, 238, 241, 241, 242, 242, 299, 300, 304, 309, 318, 325, 332, 452, 455, 463], "q = (1/2, 0, 1/2)": [-61, 41, 43, 44, 48, 51, 53, 55, 57, 57, 58, 61, 69, 70, 78, 80, 84, 92, 95, 99, 101, 119, 121, 124, 128, 135, 136, 137, 142, 150, 156, 157, 157, 167, 175, 196, 205, 208, 242, 248, 250, 307, 312, 321, 322, 341, 341, 346, 430, 433, 442], "q = (0, 0, 1)": [18, 18, 24, 24, 36, 36, 40, 40, 44, 52, 59, 59, 69, 69, 70, 70, 75, 79, 79, 83, 91, 91, 94, 94, 100, 109, 110, 110, 110, 110, 123, 123, 134, 134, 134, 136, 137, 141, 202, 209, 222, 344, 344, 344, 344, 348, 348, 351, 372, 408, 412]}, "dispersion_cm-1": {"(ζ, 0, 0)": {"ζ = 0": [0, 0, 0, 31, 31, 32, 33, 41, 41, 57, 62, 65, 67, 68, 73, 73, 73, 79, 83, 88, 99, 101, 102, 102, 103, 109, 110, 111, 113, 113, 115, 115, 133, 136, 136, 137, 138, 150, 202, 211, 221, 300, 344, 344, 344, 346, 348, 351, 394, 407, 432], "ζ = 1/2*": [-61, 42, 43, 45, 48, 51, 52, 56, 57, 57, 58, 61, 69, 70, 79, 80, 85, 92, 92, 99, 101, 121, 121, 124, 126, 135, 136, 137, 142, 150, 155, 157, 157, 170, 173, 196, 205, 208, 242, 248, 250, 307, 312, 321, 322, 341, 341, 346, 430, 433, 442], "ζ = 1": [18, 18, 24, 24, 36, 36, 40, 40, 44, 52, 59, 59, 69, 69, 70, 70, 75, 79, 79, 83, 91, 91, 94, 94, 100, 109, 110, 110, 110, 110, 123, 123, 134, 134, 134, 136, 137, 141, 202, 209, 222, 344, 344, 344, 344, 348, 348, 351, 372, 408, 412]}, "(ζ, ζ, 0)": {"ζ = 0": [0, 0, 0, 31, 31, 32, 33, 41, 41, 57, 62, 65, 67, 68, 73, 73, 73, 79, 83, 88, 99, 101, 102, 102, 103, 109, 110, 111, 113, 113, 115, 115, 133, 136, 136, 137, 138, 150, 202, 211, 221, 300, 344, 344, 344, 346, 348, 351, 394, 407, 432], "ζ = 1/4*": [33, 40, 43, 44, 44, 46, 47, 50, 53, 56, 59, 60, 61, 71, 73, 81, 86, 90, 95, 95, 98, 99, 110, 114, 134, 147, 149, 156, 163, 165, 166, 170, 171, 171, 173, 184, 185, 201, 206, 220, 223, 297, 318, 320, 324, 335, 336, 340, 438, 439, 448], "ζ = 1/2": [-86, -76, -72, -33, -26, -26, 15, 45, 47, 47, 48, 53, 56, 58, 58, 71, 73, 83, 85, 88, 104, 110, 115, 128, 142, 165, 167, 186, 187, 194, 196, 197, 203, 214, 216, 238, 238, 241, 241, 242, 242, 299, 300, 304, 309, 318, 325, 332, 452, 455, 463]}, "(0, 0, ζ)": {"ζ = 0": [0, 0, 0, 31, 31, 32, 32, 41, 41, 57, 57, 65, 67, 67, 73, 73, 73, 79, 79, 88, 88, 101, 102, 102, 103, 109, 110, 110, 111, 113, 113, 115, 115, 133, 136, 136, 137, 149, 201, 211, 221, 344, 344, 344, 344, 348, 348, 351, 373, 407, 413], "ζ = 1/2*": [11, 11, 25, 27, 27, 34, 34, 41, 41, 58, 58, 60, 68, 68, 72, 72, 77, 79, 79, 89, 89, 89, 98, 98, 101, 109, 110, 110, 111, 111, 120, 120, 125, 134, 135, 135, 137, 147, 202, 210, 222, 344, 344, 344, 344, 348, 348, 351, 373, 407, 412], "ζ = 1": [18, 18, 24, 24, 36, 36, 40, 40, 44, 52, 59, 59, 69, 69, 70, 70, 75, 79, 79, 83, 91, 91, 94, 94, 100, 109, 110, 110, 110, 110, 123, 123, 134, 134, 134, 136, 137, 141, 202, 209, 222, 344, 344, 344, 344, 348, 348, 351, 372, 408, 412]}}, "density_of_states": {"bin_width_cm-1": 25, "percent_of_modes": [1, 11, 14, 12, 10, 8, 8, 7, 5, 4, 0, 1, 6, 7, 0, 0, 1, 4, 1], "percent_imaginary": 2.3}, "mean_frequency_cm-1": null, "zero_point_energy_meV_per_atom": null, "vibrational_entropy_J_per_K_mol_atoms": null, "isochoric_heat_capacity_J_per_K_mol_atoms": null}, "ground_state": {"method": "r²SCAN+rVV10", "program": "our DFT code", "energy_above_hull_meV_per_atom": 13, "magnetic_order": "none"}, "notes_on_the_results": {"notes": ["There are imaginary modes at 2 of the 4 wavevectors that were calculated. The lowest calculated mode is 86i cm⁻¹ at q = (1/2, 1/2, 0). It has 100% of its kinetic energy on S, and moves the atoms mostly perpendicular to c. S moves furthest. So the crystal would distort at 0 K, unless zero-point motion prevents it. Heat can make such a structure stable, which harmonic phonons can't show.", "The sums over the modes don't count as values, since they need every mode to be real. With every imaginary mode, which is 2.3% of all, taken as a real one of the same size, the sums over the zone give a mean frequency of 161 cm⁻¹, a zero-point energy of 30.0 meV per atom, and at 298 K an entropy of 38.6 and a heat capacity of 23.3 J/(K·mol of atoms). The lowest gap in the spectrum runs from 250 to 296 cm⁻¹.", "The remaining notes are on the crystal's structure and ground state.", "At its size, the gap in r²SCAN+rVV10 is typically 20 to 40% too narrow, by our tests, and can be under half the real one."]}, "run_times": {"this_property": ["Our DFT code, r²SCAN+rVV10 single point, 52 runs: from 14 s (17 atoms, 200 k-points) to 96 s (34 atoms, 100 k-points) on 16 vCPUs (AMD EPYC), summing to 55 min.", "Our DFT code, r²SCAN DFPT permittivity and Born charges with their ground state (17 atoms, 49 k-points, 200-point k-mesh for the density and further k-points of its own for the field's response): 78 s on 16 vCPUs (AMD EPYC).", "phonopy, phonon spectrum and thermal properties from given force constants (17 atoms): 8 s on 4 vCPUs (Intel Xeon).", "phonopy, phonon density of states from given force constants (17 atoms): 3 s on 4 vCPUs (Intel Xeon).", "phonopy, phonon dispersion from given force constants (17 atoms): 2 s on 4 vCPUs (Intel Xeon).", "Together these used 15 vCPU-hours."]}}